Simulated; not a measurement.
{"formula": "RhPdAl", "space_group": "I4mm", "property": "plasma frequency and Fermi velocity", "method": {"name": "r²SCAN", "program": "The DFT code and BoltzTraP2 26.3.1", "known_error": "In our tests on 28 metals, its plasma frequencies missed the measured ones by 13% in the median and were mostly too high, most of all in the magnets Fe and FeSn, at 1.7 and 2.6 times the measured."}, "notes": ["BoltzTraP2 interpolated the bands from 525 irreducible k-points. The sums over the Fermi surface are at 300 K, without spin–orbit coupling. The plasma frequency is Drude's, unscreened. All electrons are taken to have one mean free path λ, which isn't calculated. Correlations that make electrons heavier are left out."], "values": {"plasma_frequency_eV": 6.11, "rms_fermi_velocity_1e5_m_per_s": 6.52, "resistivity_times_mean_free_path_1e-16_ohm_m2": 8.78, "lowest_plasma_frequency_eV": 5.64, "highest_plasma_frequency_eV": 6.32, "resistivity_times_mean_free_path_along_best_axis_1e-16_ohm_m2": 8.24, "resistivity_times_mean_free_path_along_worst_axis_1e-16_ohm_m2": 10.1}, "structure": {"cell": {"a": 2.887, "c": 10.035}, "sites": [["Rh", "2a", 0, 0, 0], ["Pd", "2a", 0, 0, 0.303], ["Al", "2a", 0, 0, 0.6441]], "relaxed_in": "r²SCAN", "starting_structure": "a calculated one from the Alexandria database"}, "ground_state": {"method": "r²SCAN", "program": "dft", "energy_above_hull_meV_per_atom": 84, "magnetic_order": "none"}, "notes_on_the_results": {"notes": ["The plasma frequency is 6.32 eV in the ab plane and 5.64 along c, with a root mean square of 6.11. On their own k-mesh, these sums have 0.47 states per eV and atom at the Fermi level.", "The resistivity times λ is 8.24 × 10⁻¹⁶ Ω m² in the ab plane and 10.1 along c, with a harmonic mean of 8.78."]}, "run_times": {"this_property": ["r²SCAN single point with band energies, 3 runs (3 atoms, 1,125 k-points): from 12 s (bands at 525 k-points) to 16 s (bands at 320 k-points) on 4 vCPUs, summing to 41 s.", "BoltzTraP2, band interpolation and Boltzmann transport, 2 runs (3 atoms, 4 bands): 11 s (161 irreducible k-points) and 12 s (525 irreducible k-points) on 4 vCPUs (Intel Xeon).", "Together these used 4.3 vCPU-minutes."]}}